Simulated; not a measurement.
{"formula": "TlMgBr2Cl", "space_group": "P4/mmm", "property": "effective masses", "method": {"name": "r²SCAN+rVV10 without spin–orbit coupling or phonons, as the bare bands' conductivity masses, averaged over each edge's carriers at 300 K", "program": "The DFT code and BoltzTraP2 26.3.1", "known_error": "Without spin–orbit coupling, masses in compounds of Tl, Pb, Bi, Po or At can be far off, and in our tests on two lead chalcogenides were about four times the measured ones or more."}, "notes": ["A carrier's mass is the harmonic mean over directions.", "The distance to the next band is the least at one k-point, among the states within 0.1 eV of the edge.", "Spin–orbit coupling on its heavy atoms can change the masses markedly.", "The remaining notes are on the crystal's structure and ground state.", "Without spin–orbit coupling, the gap in r²SCAN+rVV10 of a halide of Tl or Pb is typically about 10% too narrow.", "With spin–orbit coupling a gap in r²SCAN+rVV10 is usually too narrow, so it needn't be nearer the real one than the gap without."], "caution": "Some of these results are doubtful; see the notes after them.", "structure": {"cell": {"a": 5.298, "c": 4.855}, "sites": [["Tl", "1a", 0, 0, 0], ["Mg", "1d", 0.5, 0.5, 0.5], ["Br", "2e", 0, 0.5, 0.5], ["Cl", "1c", 0.5, 0.5, 0]], "relaxed_in": "r²SCAN+rVV10", "starting_structure": "a calculated one from the Alexandria database"}, "values": {"electron_mass_mₑ": 0.35, "electron_masses_by_direction_mₑ": {"in the ab plane": 0.38, "along c": 0.29}, "electron_density_of_states_mass_mₑ": 0.34, "effective_density_of_conduction_states_at_300_K_per_cm3": 5e+18, "conduction_bottom_at": "Z", "distance_to_the_next_conduction_band_eV": 1.36, "hole_mass_mₑ": 1.2, "hole_masses_by_direction_mₑ": {"in the ab plane": 0.87, "along c": 6.0}, "hole_density_of_states_mass_mₑ": 4.1, "effective_density_of_valence_states_at_300_K_per_cm3": 2e+20, "valence_top_at": "M", "distance_to_the_next_valence_band_eV": 0.1}, "ground_state": {"method": "r²SCAN+rVV10", "program": "dft", "energy_above_hull_meV_per_atom": 46, "magnetic_order": "none"}, "notes_on_the_results": {"notes": ["With spin–orbit coupling the valence top is at A, so the holes' masses may differ from these."]}, "run_times": {"this_property": ["r²SCAN+rVV10 single point with band energies, 3 runs (5 atoms, 72 k-points): from 9 s (bands at 54 k-points) to 17 s (bands at 219 k-points) on 4 vCPUs (Intel Xeon), summing to 35 s.", "r²SCAN+rVV10 single point with band energies, 3 runs (5 atoms, 72 k-points): from 4 s (bands at 320 k-points) to 7 s (bands at 250 k-points) on 16 vCPUs (Intel Xeon), summing to 17 s.", "BoltzTraP2, band interpolation and Boltzmann transport (5 atoms, 4 bands, 528 irreducible k-points): 18 s on 4 vCPUs (Intel Xeon).", "Together these used 8.1 vCPU-minutes."]}}